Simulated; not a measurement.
{"formula": "CsUCl4", "space_group": "C2/c", "property": "magnetic ground state among collinear orders", "method": {"name": "r²SCAN+U (U = 1 eV on uranium)", "program": "dft", "known_error": "On oxides and halides of Ce and uranium we have tested it on only two measured magnets, which are too few to give its error."}, "notes": ["The moments are spins alone, and a site's is that within a sphere whose radius is about 0.4 of its atom's shortest bond.", "The values with spin–orbit coupling rest on a further run, with no atom moved and the spins started along c. All the others leave it out. A small change in an actinide's spin doesn't show that the coupling matters little.", "The moments on uranium are the spins alone, without the orbital moment, which opposes the spin and is usually as large or larger. The real moments on uranium, and their order, may be quite different, or they may vanish.", "The ground state's two gaps alone don't show whether spin–orbit coupling has inverted the bands.", "In our tests on UO₂, CeO₂ and CeF₃, the gap in r²SCAN+U was about 1 to 3 eV too narrow (against the measured gaps in Chen and Kaltsoyannis, J. Phys. Chem. C 126, 11426, 2022; Lukens et al., Chemical Science, 2023; and Itoh et al., Journal of Luminescence, 2009)."], "caution": "Some of these results are doubtful; see the notes after them.", "values": {"magnetic_order": "ferromagnetic", "kind_of_order_is_decided_in_this_method": false, "net_moment_μB_per_formula_unit": 3.0, "magnetisation_T": 0.17, "site_moments_μB": {"U": 2.63}, "with_spin_orbit": {"sizes_of_spin_moments_μB": {"U": 2.52}, "net_spin_moment_μB_per_formula_unit": 2.91}, "without_it_on_the_same_k_points": {"sizes_of_spin_moments_μB": {"U": 2.63}, "net_spin_moment_μB_per_formula_unit": 3.0}}, "structure": {"cell": {"a": 8.591, "b": 14.735, "c": 6.868, "beta": 103.05}, "sites": [["Cs", "4e", 0, 0.1466, 0.25], ["U", "4e", 0, 0.499, 0.25], ["Cl", "8f", 0.0829, 0.3509, 0.5252], ["Cl", "8f", 0.2358, 0.0483, 0.9271]], "relaxed_in": "r²SCAN+U (U = 1 eV on uranium)", "starting_structure": "a calculated one from the Alexandria database"}, "ground_state": {"method": "r²SCAN+U", "program": "dft", "energy_above_hull_meV_per_atom": 65}, "notes_on_the_results": {"notes": ["By their coarse meshes of k-points, the list's energies can be several meV off.", "The magnetic order is undecided, since the lowest states are too close to rank with confidence. One of them has opposed spins and no net moment, and the values are for another.", "This is the lowest state found from 11 collinear starts. The list's distances and energies, per U, are from rougher runs with fewer k-points, on the structure relaxed from parallel spins. With the full k-points, and relaxed only where that promised a gain, the best other state lies within 0.1 meV per U of it. The list leaves out further states, from +91 up.", "The electrons with a U may settle in several states, and this is the lowest that a search found in this cell."]}}